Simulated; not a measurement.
{"formula": "Ag4V2O7", "space_group": "Pbca", "property": "relaxed structure and ground state", "method": {"name": "RPBE", "program": "dft", "in_general": "The crystal is relaxed with density functional theory in a plane-wave PAW code, using RPBE, a GGA functional, with spin. DFT starts from a learned potential's guess (PET-MAD or PET-OMat) where that lies near the starting structure, and from the starting structure too where the guess goes far. A few collinear magnetic orders are tried wherever a moment survives, and the relaxation keeps the starting symmetry unless such an order lowers it. All this is at 0 K, for perfectly ordered crystals, without zero-point energy, spin–orbit coupling, a Hubbard U or long-range dispersion forces."}, "structure": {"cell": {"a": 11.86, "b": 16.495, "c": 20.803}, "sites": [["Ag", "8c", -0.0275, 0.0678, 0.0824], ["Ag", "8c", 0.0395, 0.6473, 0.932], ["Ag", "8c", -0.0436, 0.1335, 0.4164], ["Ag", "8c", -0.0243, 0.1315, 0.916], ["Ag", "8c", 0.1908, 0.1851, 0.6646], ["Ag", "8c", 0.1455, 0.2301, 0.3364], ["Ag", "8c", 0.2635, 0.0302, 0.8116], ["Ag", "8c", 0.1855, 0.1176, 0.1578], ["V", "8c", 0.0511, 0.6852, 0.7464], ["V", "8c", -0.0594, 0.1113, 0.2361], ["V", "8c", 0.2296, 0.0853, 0.9983], ["V", "8c", 0.2924, 0.625, 0.4927], ["O", "8c", -0.0955, 0.1119, 0.703], ["O", "8c", 0.1116, 0.5868, 0.192], ["O", "8c", 0.1169, 0.5493, 0.3248], ["O", "8c", 0.0953, 0.718, 0.279], ["O", "8c", 0.109, 0.6718, 0.6708], ["O", "8c", 0.2279, 0.6356, 0.0677], ["O", "8c", 0.0831, 0.0828, -0.0059], ["O", "8c", 0.0964, 0.1858, 0.7588], ["O", "8c", 0.2126, 0.4847, -0.0008], ["O", "8c", 0.1386, 0.1534, 0.4218], ["O", "8c", 0.1596, 0.6563, 0.4911], ["O", "8c", 0.085, 0.1037, 0.2406], ["O", "8c", 0.1391, 0.1634, 0.5605], ["O", "8c", 0.2182, 0.6333, 0.933]], "relaxed_in": "RPBE", "starting_structure": "a measured one from the Crystallography Open Database", "before_relaxation": {"space_group": "Pbca", "cell": {"a": 10.89, "b": 13.925, "c": 18.82}, "sites": [["Ag", "8c", 0.0009, 0.1409, 0.0898], ["Ag", "8c", 0.0018, 0.6235, 0.9165], ["Ag", "8c", 0.0091, 0.1146, 0.4176], ["Ag", "8c", 0.009, 0.1303, 0.9141], ["Ag", "8c", 0.2228, 0.1011, 0.6733], ["Ag", "8c", 0.2485, 0.1221, 0.3294], ["Ag", "8c", 0.2493, 0.1295, 0.8355], ["Ag", "8c", 0.2488, 0.1576, 0.161], ["V", "8c", 0.0142, 0.7493, 0.743], ["V", "8c", 0.0174, 0.0166, 0.2421], ["V", "8c", 0.2451, 0.0032, 0.9981], ["V", "8c", 0.2446, 0.7291, 0.5012], ["O", "8c", 0.01, 0.0818, 0.7089], ["O", "8c", 0.032, 0.622, 0.2105], ["O", "8c", 0.065, 0.5067, 0.3347], ["O", "8c", 0.085, 0.74, 0.324], ["O", "8c", 0.095, 0.6945, 0.6786], ["O", "8c", 0.127, 0.6926, 0.0009], ["O", "8c", 0.132, 0.0846, 0.0049], ["O", "8c", 0.144, 0.2381, 0.7584], ["O", "8c", 0.159, 0.5031, 0.0694], ["O", "8c", 0.168, 0.232, 0.4251], ["O", "8c", 0.168, 0.6114, 0.5003], ["O", "8c", 0.172, 0.0289, 0.2271], ["O", "8c", 0.172, 0.2333, 0.5783], ["O", "8c", 0.179, 0.5078, 0.9175]]}}, "values": {"volume_Å3_per_atom": 19.57, "density_g_per_cm3": 4.21, "formation_energy_eV_per_atom": -1.282, "band_gap_eV": 1.71, "least_direct_gap_eV": 1.71, "magnetic_order": "none"}, "measured": ["The calculation began from the structure of COD 1007100 (Masse et al., Acta Crystallographica C (39,1983-), 1983)."], "notes_on_the_results": {"notes": ["Relaxed Ag₄V₂O₇: space group Pbca, 208 atoms in the primitive cell, 19.57 Å³ per atom, 4.21 g/cm³", "Neighbours: Ag1 has 3 O (1 at 2.22, 1 at 2.27 and 1 at 2.63 Å, the nearest two 173° apart) and 1 Ag at 3.08 Å [AgO₃, flat, with angles of 79, 107 and 173°; 1 more O at 3.02 Å]. Ag2 has 3 O (1 at 2.13, 1 at 2.14 and 1 at 2.94 Å, the nearest two 175° apart) and 1 Ag at 3.16 Å [AgO₃, flat, with angles of 76, 109 and 175°]. Ag3 has 3 O (1 at 2.19, 1 at 2.21 and 1 at 2.52 Å, the nearest two 165° apart) and 2 Ag at 3.16 and 3.21 Å [AgO₃, flat, with angles of 80, 114 and 165°]. Ag4 has 3 O (1 at 2.17, 1 at 2.21 and 1 at 2.55 Å, the nearest two 171° apart) [AgO₃, flat, with angles of 82, 107 and 171°]. Ag5 has 3 O (1 at 2.26, 1 at 2.28 and 1 at 2.39 Å) [AgO₃ trigonal plane]. Ag6 has 3 O (1 at 2.18, 1 at 2.21 and 1 at 2.97 Å, the nearest two 162° apart) [AgO₃, with angles of 83, 98 and 162°; 1 more O at 3.30 Å]. Ag7 has 2 O at 2.17 and 2.20 Å (178° apart) [1 more O at 3.05 Å]. Ag8 has 3 O (1 at 2.11, 1 at 2.16 and 1 at 2.56 Å, the nearest two 174° apart) and 1 Ag at 3.08 Å [AgO₃, flat, with angles of 80, 106 and 174°]. V1, V2, V3 and V4 have 4 O at 1.66 to 1.84 Å [VO₄ tetrahedron, uneven bonds, angles 106 to 112°]. O1 and O12 have 1 V at 1.69 to 1.72 Å and 2 Ag (1 at 2.11 to 2.17 and 1 at 2.94 to 2.97 Å). O2 and O11 have 1 V at 1.66 to 1.67 Å and 2 Ag at 2.52 to 2.63 Å. O3, O5, O6, O7, O8, O10 and O13 have 1 V at 1.73 to 1.77 Å and 2 Ag at 2.14 to 2.39 Å. O4 and O9 have 2 V at 1.80 to 1.84 Å (135 to 159° apart). O14 has 1 V at 1.69 Å and 1 Ag at 2.13 Å (V–O–Ag 115°). The shortest Ag–V distance is 3.22 Å and V–V 3.38 Å.", "DFT ends in this structure from the starting structure. From a learned potential's guess it ends with 208 of the 208 atoms over 0.15 Å from their places here, by up to 2.46 Å for Ag, in a cell that is strained by up to 3%. That is 145 meV lower for all 208 atoms together.", "Formation energy: −1.282 eV per atom, from fcc Ag (space group Fm-3m), bcc V (space group Im-3m) and O₂ molecules.", "Magnetism: no moments survive from a start with parallel spins.", "Band gap (RPBE): 1.71 eV, direct, at Γ."]}, "run_times": {"this_calculation": ["The learned potential PET-OMat, first guess at the structure, which DFT may not use (208 atoms): 1.9 min on 4 vCPUs (AMD EPYC).", "RPBE single point, 4 runs (208 atoms): from 1.9 min (4 k-points, spin-polarised) to 3.9 min (12 k-points) on 16 vCPUs, summing to 10 min.", "RPBE relaxation, 5 runs (208 atoms): from 76 s (2 k-points, 2 steps) to 21 min (4 k-points, 25 steps) on 16 vCPUs, summing to 45 min.", "RPBE single point with band energies, 2 runs (208 atoms, 4 k-points): 4.5 min (bands at 5 k-points) and 6.4 min (bands at 32 k-points) on 16 vCPUs.", "Together these used 18 vCPU-hours."]}}